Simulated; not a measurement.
{"material": "amorphous SiO₂/largely crystalline HfO₂ with an oxide layer of 50% Hg and 50% Mo", "family": "dipole layers between amorphous silica and largely crystalline hafnia", "design": {"dopant": "Mo", "codopant": "Hg", "share": 50}, "added_cations_1e14_per_cm2": {"Hg": 3.63, "Mo": 3.63}, "method": "Learned potentials made this structure. NEP89 quenched the two films, and PET-MAD relaxed them, and then, with every mass set to 25 u, melted the middle of the stack at 5000 K, held it at 3200 K for 4.5 ps, cooled it to 1400 K in 9 ps and then to 100 K, and relaxed it. r²SCAN at 500 eV (PAW, Γ point, dipole correction) then relaxed it for up to 12 steps, towards 0.12 eV/Å. Atoms tagged 0 stayed where the potentials put them, and those tagged 2 moved as one body. The undoped stacks' and crystalline oxides' values were calculated beforehand in the DFT code, with the same PAW files. A threshold shift is the vacuum step of a blank, which is the same stack with a layer of HfO₂, less this stack's.", "check_against_measurements": "This method missed its check: for six elements, differences between mean shifts were 0.32 V off, where 0.25 was allowed and predicting no change gives 0.44. That supports a large change's direction, and not its size. The other quantities are unchecked. No measured shift was compared for Hg. No measured shift was compared for Mo.", "limits": "There is no silicon channel, gate metal or fixed charge, and the layer was put at the interface by hand. The potentials have no explicit long-range electrostatics. PET-MAD's energies favour large dipoles more than r²SCAN's do, so it probably exaggerates differences between layers. The slab's free faces can set its gap. The melt's height is fixed by an assumed volume for each oxide, which the added thickness mostly repeats.", "note": "This is one small glass. Its step scatters from glass to glass by 0.6 to 1.2 V, depending on the layer, so only the mean of many is a prediction. A state's shares are as the DFT code divides it among the atoms, and another division would give other shares.", "zero_of_the_shifts": "The blank only adds HfO₂ to HfO₂, which should shift nothing, yet its vacuum step lies 0.26 ± 0.05 V from that of the stack with no layer, for an unknown cause. So the zero of these shifts is unsure by about that much, and those from the blank were mostly more negative than the measured ones.", "threshold_shift_of_all_cells_V": {"mean": -0.669, "standard_error": 0.073, "cells": 98, "mean_from_the_stack_with_no_layer": -0.416}, "r2SCAN": {"vacuum_step_hafnia_less_silica_eV": -1.437, "slab_gap_eV": 2.314, "highest_filled_state_shares": {"Si": 0.01, "O": 0.86, "Hf": 0.02, "Hg": 0.1, "Mo": 0.0}, "lowest_empty_state_shares": {"Si": 0.0, "O": 0.37, "Hf": 0.04, "Hg": 0.03, "Mo": 0.56}, "threshold_shift_V": 0.586, "largest_force_left_eV_per_angstrom": 0.053, "dopants": {"Hg": {"effective_coordination_number": 2.26, "oxygen_bond_angstrom": 2.063, "share_of_its_oxygens_on_Si": 0.4, "share_of_its_oxygens_on_Hf": 0.6}, "Mo": {"effective_coordination_number": 4.4, "oxygen_bond_angstrom": 1.822, "share_of_its_oxygens_on_Si": 0.05, "share_of_its_oxygens_on_Hf": 0.74}}, "Si_O_Si_bridges": 44, "oxygens_on_one_Si": 8, "O_O_bonds": 0}, "structure_from_the_learned_potentials": {"cell_angstrom": [10.5, 10.5, 30.0], "elements": "Si O Si O O O O O O Si O O O O Si Si O Si O Si O O O O Si O Si Si O O Si O O Si Si Si O O O Si O Si O O O Si Si Si Si O O O O O O O O O O O Si Si O O Si O O Si O O O O O O O Hf Hf O O Hf O O O Hf O O Hf O Hf O O Hf O Hf O O Hf Hf O O Hf O O Hf O O O O Hf Hf Hf O O O O O Hf O Hf O O O O O O O O Hf Hf O O O Hf Hf Hf O O O O O O Hf Hf O O Hg Mo O O Hg Hg O O Mo Mo Hg O O O O O Mo O O O O O O", "tags": "000101000011010100011110011110011111011001010010000110010001110111100011112121111121212121212111112212112121222211122122222112111221221212221222111111111111111111111111", "positions_angstrom": [[9.522, 5.212, 6.478], [1.116, 10.161, 7.689], [8.882, 2.516, 6.471], [1.007, 10.335, 11.855], [2.77, 6.05, 5.646], [8.249, 2.998, 12.497], [8.828, 3.955, 5.694], [6.67, 3.954, 9.044], [2.35, 8.626, 5.764], [1.227, 9.735, 6.099], [10.369, 7.769, 12.642], [9.498, 5.308, 12.516], [7.623, 1.512, 6.204], [4.562, 8.103, 10.258], [9.323, 7.994, 6.418], [3.37, 4.418, 9.223], [2.025, 3.406, 5.383], [4.542, 7.228, 8.929], [2.175, 1.933, 7.434], [2.01, 9.706, 10.762], [8.343, 1.071, 10.776], [0.933, 1.881, 9.685], [2.538, 2.052, 12.049], [5.944, 7.46, 8.11], [6.15, 8.318, 6.73], [3.327, 9.639, 11.77], [9.409, 6.781, 11.867], [10.396, 8.093, 9.466], [2.675, 0.139, 9.586], [8.635, 5.38, 7.846], [1.447, 2.0, 5.977], [7.17, 9.325, 10.526], [6.168, 2.348, 10.902], [7.278, 8.734, 12.06], [9.372, 3.901, 11.774], [1.529, 2.779, 10.936], [1.71, 0.561, 5.256], [4.217, 3.061, 9.434], [1.624, 6.147, 14.021], [3.375, 7.465, 6.214], [9.518, 6.581, 5.636], [7.372, 1.794, 11.881], [7.717, 8.217, 6.31], [4.277, 5.721, 9.516], [3.365, 7.484, 7.839], [2.111, 4.739, 6.359], [2.587, 7.429, 13.988], [8.258, 4.146, 8.821], [6.875, 0.624, 7.37], [3.033, 4.495, 7.655], [9.944, 7.774, 7.924], [4.059, 10.259, 14.106], [0.284, 3.155, 11.865], [5.924, 9.937, 6.823], [8.842, 2.826, 8.069], [9.714, 9.495, 9.903], [4.935, 7.755, 5.759], [0.576, 4.932, 6.858], [10.242, 9.147, 5.73], [1.441, 8.378, 9.972], [8.307, 10.246, 9.835], [5.762, 2.704, 9.4], [5.98, 1.523, 8.363], [9.84, 6.821, 10.289], [4.348, 8.372, 11.833], [8.962, 4.198, 10.245], [7.843, 7.218, 11.969], [1.67, 0.915, 8.586], [10.326, 1.927, 6.099], [8.086, 10.448, 8.216], [2.153, 4.147, 10.266], [3.512, 7.264, 12.654], [8.15, 4.45, 17.582], [10.341, 0.929, 19.207], [1.381, 4.572, 24.74], [10.025, 9.246, 13.895], [8.386, 6.017, 23.209], [3.701, 7.27, 15.26], [8.4, 6.318, 21.049], [10.048, 7.581, 20.623], [8.382, 8.905, 20.848], [6.631, 6.059, 19.136], [6.629, 2.181, 22.734], [10.306, 2.282, 20.678], [1.374, 2.128, 24.677], [7.576, 3.77, 20.188], [3.13, 3.424, 24.316], [8.26, 9.606, 12.992], [6.631, 3.431, 24.32], [9.856, 6.277, 18.994], [4.884, 9.823, 24.736], [3.194, 2.226, 20.477], [10.128, 7.424, 22.719], [3.246, 7.688, 20.59], [8.466, 1.196, 21.051], [10.364, 9.026, 19.103], [8.512, 10.318, 19.293], [2.095, 0.394, 13.558], [6.634, 10.151, 22.923], [8.387, 9.829, 24.734], [6.492, 2.072, 20.625], [3.134, 4.895, 22.924], [2.516, 0.967, 19.006], [6.713, 7.705, 20.468], [10.131, 10.15, 22.912], [4.956, 3.42, 20.323], [3.129, 2.174, 22.728], [0.904, 4.45, 17.434], [4.884, 0.766, 23.214], [10.134, 8.678, 24.302], [1.382, 0.762, 23.201], [10.123, 2.178, 22.722], [5.534, 2.135, 15.907], [6.889, 1.014, 19.04], [9.947, 3.946, 19.656], [8.382, 2.136, 24.686], [4.884, 6.014, 23.213], [6.374, 9.932, 15.625], [3.136, 8.676, 24.306], [6.644, 7.429, 22.727], [3.138, 7.422, 22.724], [3.136, 10.147, 22.916], [4.878, 4.575, 24.744], [3.036, 6.226, 19.151], [4.967, 8.63, 20.41], [1.384, 7.381, 24.672], [4.797, 1.032, 21.111], [1.315, 4.922, 19.33], [7.745, 8.832, 16.571], [8.394, 7.385, 24.684], [6.633, 4.902, 22.93], [4.827, 5.201, 17.146], [8.382, 0.77, 23.208], [1.383, 6.009, 23.206], [4.712, 5.1, 19.257], [4.877, 2.132, 24.69], [4.798, 6.178, 21.031], [4.889, 7.382, 24.682], [8.383, 4.579, 24.741], [10.133, 4.896, 22.92], [1.23, 6.311, 20.98], [6.639, 8.679, 24.312], [10.13, 3.425, 24.312], [1.385, 9.823, 24.727], [5.428, 5.136, 14.405], [7.429, 1.746, 16.711], [5.144, 6.19, 15.684], [6.598, 7.147, 15.995], [0.351, 0.504, 14.356], [4.554, 1.962, 12.62], [1.138, 5.372, 15.741], [1.463, 8.926, 21.075], [1.804, 8.845, 14.143], [8.355, 5.044, 19.163], [4.818, 0.42, 15.602], [2.835, 2.727, 16.866], [2.556, 8.93, 18.892], [1.431, 0.952, 21.132], [6.444, 1.182, 13.056], [3.024, 1.691, 15.122], [9.306, 8.391, 15.512], [1.401, 10.065, 19.593], [8.622, 0.082, 17.209], [1.564, 3.464, 20.771], [4.031, 10.363, 16.979], [5.744, 8.637, 12.573], [7.446, 8.601, 18.57], [3.084, 3.652, 18.767]]}, "structure_after_r2SCAN": {"cell_angstrom": [10.5, 10.5, 30.0], "elements": "Si O Si O O O O O O Si O O O O Si Si O Si O Si O O O O Si O Si Si O O Si O O Si Si Si O O O Si O Si O O O Si Si Si Si O O O O O O O O O O O Si Si O O Si O O Si O O O O O O O Hf Hf O O Hf O O O Hf O O Hf O Hf O O Hf O Hf O O Hf Hf O O Hf O O Hf O O O O Hf Hf Hf O O O O O Hf O Hf O O O O O O O O Hf Hf O O O Hf Hf Hf O O O O O O Hf Hf O O Hg Mo O O Hg Hg O O Mo Mo Hg O O O O O Mo O O O O O O", "tags": "000101000011010100011110011110011111011001010010000110010001110111100011112121111121212121212111112212112121222211122122222112111221221212221222111111111111111111111111", "positions_angstrom": [[9.522, 5.212, 6.478], [1.116, 10.161, 7.689], [8.882, 2.516, 6.471], [0.921, 10.328, 11.802], [2.77, 6.05, 5.646], [8.234, 2.912, 12.523], [8.828, 3.955, 5.694], [6.67, 3.954, 9.044], [2.35, 8.626, 5.764], [1.227, 9.735, 6.099], [10.245, 7.71, 12.636], [9.376, 5.263, 12.522], [7.623, 1.512, 6.204], [4.502, 8.1, 10.253], [9.323, 7.994, 6.418], [3.367, 4.413, 9.224], [2.025, 3.406, 5.383], [4.542, 7.228, 8.929], [2.175, 1.933, 7.434], [1.951, 9.695, 10.744], [8.316, 1.029, 10.772], [0.918, 1.878, 9.676], [2.488, 2.01, 12.056], [5.944, 7.46, 8.11], [6.15, 8.318, 6.73], [3.238, 9.582, 11.777], [9.323, 6.717, 11.821], [10.359, 8.041, 9.477], [2.662, 0.131, 9.595], [8.635, 5.38, 7.846], [1.447, 2.0, 5.977], [7.054, 9.35, 10.524], [6.161, 2.361, 10.901], [7.173, 8.672, 12.022], [9.327, 3.845, 11.788], [1.51, 2.767, 10.935], [1.71, 0.561, 5.256], [4.213, 3.054, 9.424], [1.51, 6.013, 13.973], [3.375, 7.465, 6.214], [9.518, 6.581, 5.636], [7.333, 1.745, 11.869], [7.717, 8.217, 6.31], [4.281, 5.715, 9.513], [3.365, 7.484, 7.839], [2.111, 4.739, 6.359], [2.44, 7.319, 13.947], [8.258, 4.146, 8.821], [6.875, 0.624, 7.37], [3.033, 4.495, 7.655], [9.944, 7.774, 7.924], [3.889, 10.124, 14.1], [0.267, 3.15, 11.869], [5.924, 9.937, 6.823], [8.842, 2.826, 8.069], [9.612, 9.389, 9.954], [4.935, 7.755, 5.759], [0.576, 4.932, 6.858], [10.242, 9.147, 5.73], [1.4, 8.363, 9.956], [8.25, 10.205, 9.837], [5.761, 2.709, 9.397], [5.98, 1.523, 8.363], [9.851, 6.732, 10.274], [4.248, 8.308, 11.83], [8.936, 4.149, 10.258], [7.757, 7.17, 11.824], [1.67, 0.915, 8.586], [10.326, 1.927, 6.099], [8.086, 10.448, 8.216], [2.151, 4.131, 10.269], [3.382, 7.196, 12.619], [7.798, 4.237, 17.545], [9.987, 0.741, 19.164], [1.026, 4.38, 24.689], [9.867, 9.098, 13.969], [8.032, 5.825, 23.159], [3.54, 7.14, 15.228], [8.043, 6.112, 20.999], [9.692, 7.398, 20.578], [8.021, 8.711, 20.827], [6.284, 5.851, 19.088], [6.275, 1.989, 22.683], [9.957, 2.092, 20.626], [1.02, 1.937, 24.626], [7.226, 3.568, 20.138], [2.775, 3.232, 24.265], [8.137, 9.485, 13.022], [6.276, 3.239, 24.27], [9.486, 6.09, 18.946], [4.53, 9.631, 24.686], [2.848, 2.023, 20.416], [9.773, 7.232, 22.668], [2.885, 7.498, 20.538], [8.113, 1.0, 21.005], [10.001, 8.826, 19.065], [8.167, 10.126, 19.268], [1.93, 0.306, 13.566], [6.28, 9.959, 22.872], [8.032, 9.637, 24.683], [6.142, 1.879, 20.571], [2.78, 4.703, 22.874], [2.142, 0.772, 18.952], [6.355, 7.501, 20.426], [9.776, 9.958, 22.862], [4.606, 3.221, 20.248], [2.774, 1.982, 22.678], [0.57, 4.371, 17.364], [4.53, 0.574, 23.163], [9.779, 8.486, 24.252], [1.027, 0.571, 23.151], [9.768, 1.986, 22.672], [5.312, 1.945, 15.903], [6.541, 0.815, 18.986], [9.596, 3.751, 19.602], [8.028, 1.944, 24.635], [4.53, 5.822, 23.162], [6.098, 9.694, 15.671], [2.781, 8.484, 24.256], [6.29, 7.237, 22.677], [2.783, 7.231, 22.673], [2.781, 9.955, 22.865], [4.524, 4.383, 24.694], [2.689, 6.026, 19.114], [4.612, 8.433, 20.374], [1.029, 7.189, 24.621], [4.444, 0.842, 21.06], [0.952, 4.735, 19.271], [7.497, 8.596, 16.56], [8.039, 7.193, 24.634], [6.278, 4.71, 22.88], [4.502, 5.016, 17.1], [8.027, 0.578, 23.157], [1.028, 5.817, 23.155], [4.366, 4.909, 19.2], [4.522, 1.94, 24.639], [4.459, 5.985, 20.98], [4.534, 7.19, 24.632], [8.029, 4.388, 24.69], [9.778, 4.704, 22.869], [0.873, 6.121, 20.923], [6.284, 8.487, 24.262], [9.775, 3.233, 24.261], [1.03, 9.631, 24.676], [5.166, 4.922, 14.362], [7.219, 1.584, 16.688], [4.916, 5.982, 15.642], [6.403, 6.886, 15.968], [0.191, 0.366, 14.374], [4.481, 1.768, 12.525], [0.924, 5.268, 15.684], [1.106, 8.742, 21.049], [1.643, 8.725, 14.126], [8.004, 4.855, 19.117], [4.586, 0.24, 15.629], [2.574, 2.571, 16.814], [2.194, 8.713, 18.855], [1.081, 0.748, 21.081], [6.373, 1.078, 12.987], [2.811, 1.558, 15.091], [9.107, 8.198, 15.534], [1.053, 9.871, 19.547], [8.33, -0.134, 17.188], [1.219, 3.258, 20.701], [3.716, 10.203, 16.968], [5.65, 8.531, 12.568], [7.127, 8.376, 18.541], [2.728, 3.459, 18.706]]}, "run_times": ["melt and quench of 2 cells with the learned potential PET-MAD, 64 runs (168 atoms): 3,523 to 6,731 s each on 4 vCPUs (AMD EPYC, Intel Xeon).", "r²SCAN relaxation, 121 runs (168 atoms): 166 to 1,417 s each on 16 vCPUs (AMD EPYC, Intel Xeon).", "HSE06 single point, 3 runs (168 atoms): 482 to 1,076 s each on 16 vCPUs (AMD EPYC, Intel Xeon)."]}